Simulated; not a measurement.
{"formula": "InSnS2Br", "space_group": "P2_1/m", "property": "refractive index and optical absorption", "method": {"name": "r²SCAN+rVV10 by independent particles, moved to HSE06's gap, without excitons, local fields, phonons or spin–orbit coupling", "program": "dft", "known_error": "In our tests on 54 crystals with direct gaps over 1.2 eV, it missed the refractive index measured below the gap by 3% on average, while Abbe numbers were about a quarter too high, and absorption near the edge was often only half the measured."}, "notes": ["Local fields would lower the index and the absorption most for light polarised perpendicular to its layers. In our tests on four layered semiconductors, that index less the one within the layers was 0.2 to 0.6 too high, so a large birefringence may be half the real one, and a small one many times too small or of the wrong sign.", "The onsets share the error of HSE06's gap. In our tests on 150 semiconductors to which it gave 1 to 4 eV, HSE06 missed the measured gap by 0.3 eV on average, and was up to about 1 eV too narrow in ionic ones.", "Coordinates of k are in the reciprocal axes of the conventional cell.", "The remaining notes are on the crystal's structure and ground state.", "The gap in r²SCAN+rVV10 is typically 20 to 30% too narrow, by our tests."], "caution": "Some of these results are doubtful; see the notes after them.", "values": {"refractive_index_at_long_wavelengths": 2.52, "electronic_permittivity": 6.33, "refractive_index_at_589_nm": 2.73, "refractive_index_at_589_nm_by_polarisation": {"nearly perpendicular to the bc plane": 2.61, "at 6° from c": 2.69, "along b": 2.88}, "birefringence_at_long_wavelengths": 0.217, "birefringence_at_589_nm": 0.273, "abbe_number": null, "onset_of_direct_absorption_at_1_per_μm_eV": 2.65, "onset_above_band_gap_eV": 0.69, "onset_of_direct_absorption_at_10_per_μm_eV": 3.45, "direct_absorption_at_589_nm_per_μm": 0.24, "efficiency_of_an_ideal_solar_cell_0.5_μm_thick_by_direct_absorption_percent": 10.3}, "structure": {"cell": {"a": 6.381, "b": 5.474, "c": 7.972, "beta": 83.79}, "sites": [["In", "2e", 0.1035, 0.25, 0.1361], ["Sn", "2e", 0.2331, 0.25, 0.591], ["S", "2e", 0.9007, 0.25, 0.4189], ["S", "2e", 0.9511, 0.25, 0.8644], ["Br", "2e", 0.4913, 0.25, 0.1771]], "relaxed_in": "r²SCAN+rVV10", "starting_structure": "a calculated one from the Alexandria database"}, "ground_state": {"method": "r²SCAN+rVV10", "program": "dft", "energy_above_hull_meV_per_atom": 48, "magnetic_order": "none"}, "notes_on_the_results": {"notes": ["Every transition is moved up by 0.48 eV, which makes the least direct gap 2.03 eV, as in HSE06. The band gap in HSE06 is 1.96 eV, and without phonons nothing is absorbed between the two.", "The transition across r²SCAN+rVV10's least direct gap, at a point near k = (0.19, 0, −0.04), is weak: its Kane energy 2|p|²/m is 0.08 eV, as a mean over polarisations. The first transition at that point whose mean Kane energy is 1 eV or more lies 2.01 eV higher.", "Direct absorption that is under 1 per μm, but can still matter in a thick piece, begins at the least direct gap of 2.03 eV.", "Some polarisation reaches 1 per μm at 2.29 eV, and at 3.13 eV all of them do, a spread of 0.84 eV. The first polarisation lies at 44° from a and the last along b, 90° apart.", "Up to 9 eV, the mean ε₂, smoothed by 0.1 eV, has a peak of 10 at 5.0 eV.", "Light of 589 nm lies above the direct gap, so the index there is the real part of a complex one, which we haven't tested and which can change fast with the wavelength. The mean index rises by 0.1879 from 656 to 486 nm, for an Abbe number of 9.2, which doesn't count, since the crystal absorbs at or near those wavelengths.", "Sunlight (AM1.5G) offers 15.5 mA/cm² above the band gap of 1.96 eV, of which a film 500 nm thick on a mirror, with no reflection at its front, absorbs 6.9 by direct transitions. With only the radiative loss of a perfect absorber with that gap, a film's efficiency would be 10.3%."]}, "run_times": {"this_property": ["HSE06 single point with band energies (10 atoms, 75 k-points, bands at 12 k-points): 40 s on 16 vCPUs (Intel Xeon).", "r²SCAN+rVV10 single point with independent-particle optics (10 atoms, 60 k-points, 30-point k-mesh for the optics, 96 bands, k·p interpolation between the k-points): 64 s on 4 vCPUs (Intel Xeon).", "r²SCAN+rVV10 single point with independent-particle optics (10 atoms, 60 k-points, 1 k-point for the optics, 19 empty bands): 38 s on 4 vCPUs (Intel Xeon).", "Together these used 17 vCPU-minutes."]}}